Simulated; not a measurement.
{"formula": "Ba2InAlSe5", "space_group": "Cmc2_1", "property": "Bader charges", "method": {"name": "r²SCAN+rVV10, with Bader's analysis of the density", "program": "our DFT code", "known_error": "In our tests on over 100 crystals, our DFT code's and VASP's mean charges of an element differed by 0.01 e in the median, and by about 0.3 e at most, in perchlorates, where our DFT code's match a calculation with all the electrons."}, "notes": ["Sites are numbered by element in the order of the structure's list, and are given only where an element's atoms differ by 0.05 e or more.", "A Bader charge is not an oxidation state: in a salt it's usually smaller, and in an alloy it also counts how the atoms share the space.", "Our own script averages the atoms' charges, and gives any maximum of the density on a bond between two like atoms of a non-metal or metalloid to those atoms.", "The remaining notes are on the crystal's structure and ground state.", "The gap in r²SCAN+rVV10 is typically 20 to 30% too narrow, by our tests."], "values": {"mean_charges_e": {"Ba": 1.45, "In": 1.22, "Al": 2.21, "Se": -1.27}, "charges_of_unlike_sites_e": {"Se1": -1.45, "Se2": -1.06, "Se3": -1.22, "Se4": -1.16, "Se5": -1.43}, "mean_basin_volumes_Å3": {"Ba": 26.6, "In": 17.9, "Al": 6.5, "Se": 35.7}}, "structure": {"cell": {"a": 4.104, "b": 19.364, "c": 12.904}, "sites": [["Ba", "4a", 0, 0.1153, 0], ["Ba", "4a", 0, 0.1228, 0.3786], ["In", "4a", 0, 0.2214, 0.659], ["Al", "4a", 0, 0.436, 0.2401], ["Se", "4a", 0, 0.0472, 0.638], ["Se", "4a", 0, 0.2855, 0.0193], ["Se", "4a", 0, 0.3163, 0.2999], ["Se", "4a", 0, 0.3543, 0.6879], ["Se", "4a", 0, 0.4957, 0.3986]], "relaxed_in": "r²SCAN+rVV10", "starting_structure": "a calculated one from the Alexandria database"}, "ground_state": {"method": "r²SCAN+rVV10", "program": "our DFT code", "energy_above_hull_meV_per_atom": 35, "magnetic_order": "none"}, "run_times": {"this_property": ["Our DFT code, r²SCAN+rVV10 single point with Bader charges (18 atoms, 80 k-points): 24 s on 16 vCPUs (AMD EPYC)."]}}